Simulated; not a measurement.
{"formula": "Pd9Pt2Sb", "space_group": "P4/mmm", "property": "relaxed structure and formation energy", "method": {"name": "r²SCAN", "program": "dft", "known_error": "On alloys and other crystals with few anions or none in our tests, it missed measured formation enthalpies by 0.05 eV per atom and volumes by 1.5% on average. Its competing phases and elements may have used any of our builds. Put on one zero, their energies agreed within 0.13 meV per atom in nine of ten, but about one magnetic run in fifty ended in another state."}, "notes": ["A learned potential took the relaxation's first steps, and DFT finished it. No distortion of lower symmetry was looked for, except any that an order of spins or orbitals brings, so the crystal may be unstable against one.", "The values with spin–orbit coupling rest on a further run, with no atom moved and the spins started along c. All the others leave it out.", "The hull is built from a list of measured and predicted phases of these elements, in the same method. Most of those were relaxed by a learned potential and then loosely by DFT, which in a few left the potential's cell as it was.", "In our tests the cohesive energies of 22 transition metals missed by 0.4 eV per atom on average, and a compound carries its elements' errors in proportion.", "The states at the Fermi level are averaged over about 0.1 eV.", "A label such as Pd1 counts that element's sites, in the structure's order.", "The formation energy is relative to fcc Pd (ferromagnetic in r²SCAN, unlike the real metal; the moments lower that metal by about 10 meV per Pd atom), fcc Pt and rhombohedral Sb.", "Our list of phases has no other structure of this formula, so none was compared.", "The magnetic orders were compared without spin–orbit coupling, which is strong on Pt, and can change which is lowest."], "caution": "Some of these results are doubtful; see the notes after them.", "structure": {"cell": {"a": 3.973, "c": 11.686}, "sites": [["Pd", "1a", 0, 0, 0], ["Pd", "2e", 0, 0.5, 0.5], ["Pd", "2g", 0, 0, 0.3341], ["Pd", "4i", 0, 0.5, 0.1685], ["Pt", "2h", 0.5, 0.5, 0.3384], ["Sb", "1c", 0.5, 0.5, 0]], "relaxed_in": "r²SCAN", "before_relaxation": {"source": "a calculated one from the Alexandria database", "space_group": "P4/mmm", "cell": {"a": 3.997, "c": 11.861}, "sites": [["Pd", "1a", 0, 0, 0], ["Pd", "2e", 0, 0.5, 0.5], ["Pd", "2g", 0, 0, 0.333], ["Pd", "4i", 0, 0.5, 0.1686], ["Pt", "2h", 0.5, 0.5, 0.3394], ["Sb", "1c", 0.5, 0.5, 0]]}}, "values": {"formation_energy_eV_per_atom": -0.15, "energy_above_hull_meV_per_atom": 25, "cohesive_energy_eV_per_atom": 4.38, "band_gap_eV": 0.0, "states_at_fermi_level_per_eV_per_atom": 0.99, "unenhanced_sommerfeld_coefficient_mJ_per_K2_per_mol_of_atoms": 2.34, "density_g_per_cm3": 13.23, "volume_Å3_per_atom": 15.37, "magnetic_order": "antiferromagnetic", "kind_of_order_is_decided_in_this_method": false, "net_moment_μB_per_formula_unit": 0.0, "formation_energy_with_spin_orbit_eV_per_atom": -0.15, "band_gap_with_spin_orbit_eV": 0.0, "states_at_fermi_level_with_spin_orbit_per_eV_per_atom": 1.22, "dimensions_of_bonding": 3, "is_polar": false, "nearest_neighbours_Å": {"Pd–Pt": 2.74, "Pd–Pd": 2.77, "Pd–Sb": 2.8}, "neighbours": {"Pd1": "8 Pd at 2.80 Å and 4 Sb at 2.81 Å [cuboctahedron]", "Pd2": "4 Pt at 2.74 Å and 8 Pd (4 at 2.78 and 4 at 2.81 Å) [cuboctahedron]", "Pd3": "8 Pd (4 at 2.77 and 4 at 2.78 Å) and 4 Pt at 2.81 Å [cuboctahedron]", "Pd4": "8 Pd (2 at 2.77, 2 at 2.80 and 4 at 2.81 Å), 2 Sb at 2.80 Å and 2 Pt at 2.81 Å [cuboctahedron]", "Pt": "12 Pd (4 at 2.74 and 8 at 2.81 Å) [cuboctahedron]", "Sb": "12 Pd (8 at 2.80 and 4 at 2.81 Å) [cuboctahedron]"}, "shortest_distances_of_other_pairs_Å": {"Pt–Pt": 3.78, "Pt–Sb": 3.95, "Sb–Sb": 3.97}, "lowest_mixture_of_other_formulas": [{"formula": "Pd13Sb2", "space_group": "P-1", "share_of_atoms": 0.625, "formation_energy_eV_per_atom": -0.256, "structure_is_by_analogy": true}, {"formula": "PdPt", "space_group": "R-3m", "share_of_atoms": 0.208, "formation_energy_eV_per_atom": -0.04, "structure_is_from": "the Materials Project"}, {"formula": "Pd5Pt3", "space_group": "R-3m", "share_of_atoms": 0.167, "formation_energy_eV_per_atom": -0.035, "structure_is_from": "Alexandria"}], "energy_above_that_mixture_meV_per_atom": 25}, "notes_on_the_results": {"notes": ["The relaxed crystal is itself among the listed phases, one from Alexandria.", "The magnetic order is undecided, since the lowest states are too close to rank with confidence. DFT often gives a metal weak moments that the real one lacks, so this one's may not be real.", "Spin–orbit coupling's change in the states at the Fermi level is so large that it may come from a sharp peak in the density of states, and is then unreliable.", "Spin–orbit coupling takes its largest spin moment from 0.33 to 0.07 μB."]}, "run_times": {"relaxation_and_ground_state": ["The learned potential PET-MAD, first guess at the structure, which DFT may not use (12 atoms): 13 s on 4 vCPUs (AMD EPYC).", "r²SCAN single point, 15 runs (12 atoms): from 15 s (50 k-points, spin-polarised) to 66 s (243 k-points, spin-polarised, light settings) on 4 vCPUs (Intel Xeon), summing to 10 min.", "r²SCAN single point, 13 runs (spin-polarised): from 11 s (12 atoms, 486 k-points) to 50 s (24 atoms, 324 k-points) on 16 vCPUs, summing to 5.5 min.", "r²SCAN relaxation, 4 runs (spin-polarised, 4 steps): from 14 s (12 atoms, 196 k-points) to 2.1 min (24 atoms, 324 k-points) on 16 vCPUs (Intel Xeon), summing to 3.4 min.", "r²SCAN single point, 14 runs (spin-polarised, light settings): from 30 s to 2.3 min (both of those: 24 atoms, 100 k-points) on 16 vCPUs, summing to 20 min.", "r²SCAN single point (12 atoms, 243 k-points, spin-polarised, light settings): 2.6 min on 4 vCPUs (Intel Xeon).", "r²SCAN single point with band energies (24 atoms, 324 k-points, bands at 77 k-points, spin-polarised): 98 s on 16 vCPUs (Intel Xeon).", "r²SCAN single point with density of states (24 atoms, 50 k-points, 400-point k-mesh for the density of states, spin-polarised): 21 s on 16 vCPUs (AMD EPYC).", "r²SCAN+SOC single point with density of states, 2 runs (24 atoms, 50 k-points, 400-point k-mesh for the density of states): 99 s to 2.5 min each on 16 vCPUs.", "r²SCAN+SOC single point with density of states (24 atoms, 50 k-points, 400-point k-mesh for the density of states): 40 min on 32 vCPUs (Intel Xeon).", "Together these used 32 vCPU-hours."]}}